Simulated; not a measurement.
{"formula": "PtSe2", "space_group": "P-3m1", "property": "core-level shift in X-ray photoemission", "of": {"line": "Pt 4f", "reference": "platinum, in space group 225"}, "method": {"name": "r²SCAN without spin–orbit coupling, with a core electron lifted to the Fermi level on one atom in a supercell of 54 atoms, and the valence electrons relaxed (ΔSCF). Our own script subtracts the reference crystal's result", "program": "VASP 6.6.1", "known_error": "In our tests on 43 lines of metals it missed the measured shifts by 0.3 eV on average, and Pd's and Pt's in intermetallics were about 0.6 too high."}, "notes": ["A positive shift is a higher binding energy than the reference's. The initial-state part is from the level's depth in the ground state, and the screening part is positive where the hole is screened less well than in the reference. Satellites, vibrations and surfaces are left out.", "The level's depth is from the crystal's own cell, and the screening part from two runs of the supercell with the same settings, with the hole and without. There the hole's atom is a species of its own, and the others may have softer PAW files.", "The reference was calculated at its measured structure."], "structure": {"cell": {"a": 3.729, "c": 5.271}, "sites": [["Pt", "1a", 0, 0, 0], ["Se", "2d", "1/3", "2/3", 0.2464]], "relaxed_in": "r²SCAN+rVV10", "starting_structure": "a measured one from the Crystallography Open Database"}, "values": {"binding_energy_from_the_fermi_level_eV": 72.9, "binding_energy_shift_eV": 1.83, "initial_state_part_eV": 1.27, "screening_part_eV": 0.56, "counted_from": "the Fermi level", "reference_counted_from": "the Fermi level"}, "ground_state": {"method": "r²SCAN+rVV10", "program": "our DFT code", "energy_above_hull_meV_per_atom": 0, "magnetic_order": "none"}, "run_times": {"this_property": ["VASP, r²SCAN ground state with its core levels, 2 runs: 17 s (1 atom, 24×24×24 k-mesh) and 40 s (3 atoms, 3,888 k-points) on 16 vCPUs (AMD EPYC).", "VASP, r²SCAN ΔSCF core-level binding energy from a ground state and a core-hole run, 2 runs: 4.8 min (27 atoms, 4×4×4 k-mesh) and 10 min (54 atoms, 25 k-points) on 16 vCPUs (AMD EPYC).", "Together these used 4.2 vCPU-hours.", "Its runs, timed or not, include those on its reference."]}}